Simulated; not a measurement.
{"formula": "C", "space_group": "R-3m", "property": "electric field gradients and quadrupole couplings", "method": {"name": "r²SCAN+rVV10", "program": "dft", "known_error": "In our tests on 74 crystals, 83 quadrupole couplings of various elements lay typically 10% from the measured ones, and within 25% four times in five, though small ones can be far off."}, "notes": ["The gradients are for atoms at rest. Vzz is the tensor's principal value of largest size. A site's number counts its element's sites in the structure's order.", "The remaining notes are on the crystal's structure and ground state.", "The measured crystal that matches it was made under high pressure, and may be only metastable at normal pressure.", "A real form can lie above another if it is made at high pressure or temperature. DFT can also misrank two forms, as r²SCAN puts rutile above anatase, and hcp Co above bcc."], "caution": "Some of these results are doubtful; see the notes after them.", "structure": {"cell": {"a": 9.15, "c": 24.509}, "sites": [["C", "18h", 0.1074, 0.8926, 0.1431], ["C", "18h", 0.1435, 0.8565, 0.0932], ["C", "36i", 0.0018, 0.1563, 0.3727], ["C", "36i", 0.0165, 0.291, 0.5947], ["C", "36i", 0.0328, 0.2389, 0.822], ["C", "36i", 0.0583, 0.4521, 0.8974]], "relaxed_in": "r²SCAN+rVV10", "starting_structure": "a measured one from the Crystallography Open Database"}, "values": {"sites": {"C1": {"Vzz_1e21_V_per_m2": 2.24, "asymmetry": 0.93, "Vzz_axis": "at 87° to its shortest bond (to C)"}, "C2": {"Vzz_1e21_V_per_m2": 1.99, "asymmetry": 0.74, "Vzz_axis": "at 87° to its shortest bond (to C)"}, "C3": {"Vzz_1e21_V_per_m2": 2.14, "asymmetry": 0.21, "Vzz_axis": "at 82° to its shortest bond (to C)"}, "C4": {"Vzz_1e21_V_per_m2": 2.0, "asymmetry": 0.38, "Vzz_axis": "at 85° to its shortest bond (to C)"}, "C5": {"Vzz_1e21_V_per_m2": 0.61, "asymmetry": 0.64, "Vzz_axis": "at 87° to its shortest bond (to C)"}, "C6": {"Vzz_1e21_V_per_m2": 2.09, "asymmetry": 0.37, "Vzz_axis": "at 88° to its shortest bond (to C)"}}}, "ground_state": {"method": "r²SCAN+rVV10", "program": "dft", "energy_above_hull_meV_per_atom": 436, "magnetic_order": "none"}, "notes_on_the_results": {"notes": ["By Löwdin's projections, C1's p orbital along the axis of Vzz holds 0.96 electrons, and the two across it 1.02 each on average; C3's p orbital along the axis of Vzz holds 0.99 electrons, and the two across it 1.02 each on average; C6's p orbital along the axis of Vzz holds 0.99 electrons, and the two across it 1.02 each on average. These counts move charge from anions to cations, so they compare only between sites with like neighbours, and to about 0.03 electron. In our tests an imbalance of under 0.2 electron followed the gradient poorly.", "Where the asymmetry is near 1, Vzz's sign and axis say little.", "The remaining notes are on the crystal's structure and ground state.", "Another structure of this formula, a measured one (COD 1200018) in space group R-3m too but with its atoms arranged differently, lies 436 meV per atom below the crystal.", "At its size, the gap in r²SCAN+rVV10 is typically 20 to 40% too narrow, by our tests, and can be under half the real one."]}, "run_times": {"this_property": ["r²SCAN+rVV10 single point with electric field gradients (60 atoms, 4×4×4 k-mesh): 19 s on 16 vCPUs (AMD EPYC).", "r²SCAN+rVV10 single point (60 atoms, 4×4×4 k-mesh): 26 s on 16 vCPUs (AMD EPYC).", "Together these used 12 vCPU-minutes."]}}